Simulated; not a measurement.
{"title": "Cl₂ breaking the Si–O back bond of (*O)(*Si)(*SiCl)SiCl, on Si(100)-(2×1), with one Cl on each dimer atom", "sort": "cleavage of a back bond", "process": "chemical etching, by neutral molecules or atoms in a vacuum, with no ions, light or solvent", "equation": "(*O)(*Si)(*SiCl)SiCl + Cl₂(g) → (*Si)(*SiCl)SiCl₂ + *OCl", "notation": "A star marks an atom that is bound to the rest of the solid, a dot a dangling bond, and (g) one molecule or atom in the gas.", "surface": "Si(100)-(2×1), with one Cl on each dimer atom. An O atom was put into one of the reacting atom's bonds to the solid.", "molecules": ["Cl₂, chlorine"], "series": [{"series": "A molecule breaks one of a surface atom's bonds (the proton's relay: none; the surface: Si(100)-(2×1), with one Cl on each dimer atom; the site: 1; the bond: to *O (a back bond); the atom's end groups: Cl; the atom's bonds to the solid: 3; the O atoms in its back bonds: 1)", "what_changes": "the etchant", "here": "Cl₂"}, {"series": "A molecule breaks one of a surface atom's bonds (the etchant: Cl₂; the proton's relay: none; the surface: Si(100)-(2×1), with one Cl on each dimer atom; the site: 1; the atom's end groups: Cl; the atom's bonds to the solid: 3; the O atoms in its back bonds: 1; the kind of bond: one to the solid)", "what_changes": "the bond", "here": "to *O (a back bond)"}, {"series": "A molecule breaks one of a surface atom's bonds (the etchant: Cl₂; the proton's relay: none; the surface: Si(100)-(2×1), with one Cl on each dimer atom; the site: 1; the bond: to *O (a back bond); the atom's end groups: Cl; the atom's bonds to the solid: 3)", "what_changes": "the O atoms in its back bonds", "here": "1"}, {"series": "A molecule breaks one of a surface atom's bonds (the etchant: X₂; the proton's relay: none; the surface: Si(100)-(2×1), with one X on each dimer atom; the site: 1; the bond: to *O (a back bond); the atom's end groups: X; the atom's bonds to the solid: 3; the O atoms in its back bonds: 1)", "what_changes": "the halogen X", "here": "Cl"}], "method": {"slab": "The slab was cut from the bulk crystal, with 7 atomic layers and an H-capped back. The lowest 2 layers and their H are held. For this record DFT relaxed all but the 32 held atoms of the slab's 81 (Si₅₆H₁₆OCl₈), in a periodic cell of 10.87 by 10.87 Å at 90° (1.18 nm²) that is 25 Å high. The cell's sides and the held atoms' places were set beforehand, with our DFT code, another plane-wave PAW code.", "dft": "Plane-wave PAW DFT in VASP 6.6.1, with a cutoff of 500 eV, a 2×2 mesh of k-points shifted from Γ by 0.5 and 0.5 of a step, Gaussian smearing of 0.01 eV and a dipole correction. Each gas is one molecule in a box, at the same cutoff. The PAW datasets are VASP's Cl_h, H_GW, O_GW_new and Si, whose projectors are applied in real space on slabs. Structures were converged on r²SCAN+rVV10's own forces, to 0.03 eV/Å unless a doubt says otherwise, by our optimiser, in which a learned potential only chooses the next point. Each energy is then a single point from a fresh start, with its total moment held at a whole number. Where a closed shell on a slab had orbitals that polarise easily, or a narrow gap, a start with opposed moments was tried too, and a triplet if that won, if the gap was narrow or, in r²SCAN+rVV10, if one atom had filled and empty levels close together. A molecule with a small gap was tried at other total moments. Other methods began from r²SCAN+rVV10's moments, and on a slab kept an open shell's total. The lowest state is given, and that search can miss a lower one. The values in HSE06-D3(BJ), rev-vdW-DF2 and RPBE are such single points on r²SCAN+rVV10's structures, and not those methods' own minima or saddles. RPBE has no dispersion term, so can put a state that dispersion binds, as it does a large adsorbed molecule, far too high. Short launches in RPBE start each run, seed its spins, and print the charges of r²SCAN+rVV10's orbitals, which they then hold still. Their energies and forces, of which VASP can warn, aren't used. HSE06's exact exchange is on VASP's coarser grid (PRECFOCK = Fast), which by an estimate puts about 1% of such cases off by 0.02 to 0.05 eV, or over 10% of a small value.", "search": "Paths were searched with the potential PET-MAD (PET-MAD-S 1.6, learned from r²SCAN without spin), with D3(BJ) added. From 1 choice of reacting atoms it relaxed 80 poses with the bonds half made, tried to climb from 16 of them to saddles, and drove the bonds from 26 other starts, and found 0 paths. A path, or another reaction altogether, may exist. Beside those counts, a second search from 39 new starts, with another learned potential, offered DFT no further path. Paths that begin after some other reaction were refused. That was so for 12 of the first search's tries, so another reaction may come first. Products with no other broken bond were also sought from every side of the bond. A further try sought open lines along which to lead the etchant to the bond, but none looked promising in PET-MAD, so DFT followed none.", "zero_point_terms": "They are harmonic, from the vibrations of 8 atoms at and around the reacting bonds, with all the others held. DFT's are from central differences of 0.03 Å, which soften the turning of an X–H, so that a free H₂'s or HF's reads up to about 200i cm⁻¹. "}, "known_errors": ["Where 17 saddles from the same search were set against experiments, mostly for small molecules on silicon and metals, r²SCAN+rVV10's energy from the gas was off by 0.38 eV on average (70% of their mean size), and too low in 16. Against seven measured activation energies of eliminations from silanes, halodisilanes and germanes in the gas, r²SCAN+rVV10 with zero-point terms was off by 0.18 eV on average (8%), and missed our mark on the changes between like reactions (0.28 eV off, or about 100% of their mean size). On those molecules ωB97M-V (7%) and CCSD(T) (5%) met our marks. The highest step of one atom's removal didn't predict the measured activation energies of eight whole etches of Si and SiO₂, and missed our mark. Three of those, all by halogens or their atoms, had a stage for which no path to a stable product was found, and the other five were off by 0.8 eV on average (about 80%). These checks, and any counts of repeated searches, are from calculations in our DFT code, another code. The quickest 26 of 28 steps that were searched afresh in both codes had the same sort of outcome, though in one a search found only a part of the path. Their r²SCAN+rVV10 barriers and other energies differed by a mean 0.018 eV (under 2%), and by at most 0.05 eV but for two reaction energies (0.13 and 0.28 eV), whose searches probably found different products. The other 2 weren't compared.", "In a random 44 steps with a whole barrier, a harder search from another seed moved that by a mean 0.04 eV (3%), and lowered no highest saddle by over 0.05 eV, but in two it found only a barrier 0.3 or 0.5 eV (5 or 48%) higher. Of eight with a partial or stray path, it lowered one by 1.05 eV (75% of those barriers' mean). Of 11 with no barrier, it gave a saddle in one. ", "Energies are electronic ones, extrapolated to no smearing, with no zero-point, thermal or entropy terms and no spin–orbit coupling. They hold for this slab and coverage, and the slab's size wasn't varied for this case."], "doubts": ["In this step both of the molecule's halves form new bonds. A step in which one atom is taken and the rest escapes as a radical wasn't searched, and may be easier."], "reacting_bonds": {"mechanism_searched": "The reacting Si atom gains Cl, and the O atom from which it parts gains Cl.", "where_the_product's_search_began": "directly", "bonds_to_form": ["Si49–Cl82", "O81–Cl83"], "bonds_to_break": ["Cl82–Cl83", "Si49–O81"]}, "outcome": "No path for this step was found, so the barrier is unknown. The search ended thus: “The search with the potential found no path.” The product is the lowest that a separate search with the potential found, relaxed by DFT.", "values": [{"quantity": "barrier", "definition": "No path was found.", "eV": null}, {"quantity": "reaction energy", "definition": "The energy of the surface after the step less that of the reactants apart. It's negative where the step releases energy.", "eV": {"r²SCAN+rVV10": 1.93, "HSE06-D3(BJ)": 2.05, "rev-vdW-DF2": 1.67, "RPBE": 3.18}, "agreement": "The slab's 3 methods with dispersion agree on the sign, and span 0.38 eV, or 20% of r²SCAN+rVV10's value. RPBE, without dispersion, has the same sign as r²SCAN+rVV10.", "zero_point_term_to_add_eV": {"r²SCAN+rVV10": 0.01}}], "states": {"about": "All of these are r²SCAN+rVV10's, unless a key names another method. An atom's number is its place in the cell, and a bonded neighbour is any atom within about 1.3 times the sum of the covalent radii, which at a saddle can be a mere contact. Energies count from the surface before the step, with any arriving gas far away. A slab's gap and edges are those of the whole thin slab at its k-points, surface states and underside included, so they aren't the material's own. Those points omit Γ, so they can overstate even the slab's gap, and serve only to compare states. Where a molecule has no bound empty level, its LUMO is a state of its box. The dipole is the whole cell's, and is positive where its positive end is on top. Bader's charges are left out where their basins were doubtful, and on a slab with covalent bonds between like atoms, where their signs can mislead. Hirshfeld's are on another scale, and are usually several times smaller. ", "in_order": [{"state": "the surface before the step", "is": "a minimum", "lengths_Å": {"Si49–O81": 1.63}, "bonded_neighbours_Å": {"Si49": "O81 1.63, Cl73 2.04, Si41 2.35, Si52 2.41", "O81": "Si49 1.63, Si48 1.65"}, "hirshfeld_charges_e": {"Si49": 0.24, "O81": -0.3}, "gap_eV": {"r²SCAN+rVV10": 1.71, "HSE06-D3(BJ)": 2.16}, "band_edges_from_the_vacuum_eV": {"r²SCAN+rVV10": {"highest_filled": -6.27, "lowest_empty": -4.56}, "HSE06-D3(BJ)": {"highest_filled": -6.58, "lowest_empty": -4.42}}, "dipole_e_Å": -0.66, "angles_deg": {"Si49–O81–Si48": 133}}, {"state": "the arriving gas", "is": "a molecule of Cl₂", "lengths_Å": {"Cl82–Cl83": 1.99}, "bonded_neighbours_Å": {"Cl82": "Cl83 1.99", "Cl83": "Cl82 1.99"}, "hirshfeld_charges_e": {"Cl82": 0.0, "Cl83": 0.0}, "homo_lumo_gap_eV": {"r²SCAN+rVV10": 3.5, "HSE06-D3(BJ)": 4.8}}, {"state": "the surface after the step", "is": "a minimum", "energy_eV": 1.93, "lengths_Å": {"Si49–Cl82": 2.08, "O81–Cl83": 1.75, "Cl82–Cl83": 3.11, "Si49–O81": 2.42}, "bonded_neighbours_Å": {"Si49": "Cl73 2.08, Cl82 2.08, Si52 2.35, Si41 2.52", "O81": "Si48 1.70, Cl83 1.75", "Cl82": "Si49 2.08", "Cl83": "O81 1.75"}, "hirshfeld_charges_e": {"Si49": 0.18, "O81": -0.18, "Cl82": -0.1, "Cl83": 0.11}, "gap_eV": {"r²SCAN+rVV10": 1.54, "HSE06-D3(BJ)": 2.09}, "band_edges_from_the_vacuum_eV": {"r²SCAN+rVV10": {"highest_filled": -6.26, "lowest_empty": -4.72}, "HSE06-D3(BJ)": {"highest_filled": -6.61, "lowest_empty": -4.52}}, "dipole_e_Å": -0.65}]}, "structures": {"about": "Positions in Å of the reacting groups and the atoms that hold them, with the vacuum along +z. The minima and saddles are r²SCAN+rVV10's. The slab is periodic in its plane, so two bonded atoms may be printed a cell apart.", "the surface before the step": "Si41 4.22 6.77 13.77; Si48 1.25 3.93 13.70; Si49 3.55 5.07 15.26; Si52 5.03 3.19 14.98; Cl73 3.61 5.56 17.24; O81 1.99 4.77 14.91", "the surface after the step": "Si41 4.27 6.65 14.03; Si48 1.18 3.96 13.60; Si49 4.13 4.89 15.82; Si52 5.26 3.01 14.96; Cl73 5.46 5.48 17.30; O81 2.15 5.07 14.44; Cl82 2.73 4.02 17.09; Cl83 1.28 6.21 15.43"}, "run_times": ["relaxations with the learned potential PET-MAD and D3(BJ) (81 atoms): 84 s on 8 vCPUs (AMD EPYC).", "search for the lowest product with the learned potential PET-MAD and D3(BJ), 2 runs (83 atoms): 335 to 452 s each on 16 vCPUs (AMD EPYC).", "search for the step's paths with the learned potential PET-MAD and D3(BJ), 2 runs (83 atoms): 1,521 to 3,897 s each on 16 vCPUs (AMD EPYC).", "starts for a second search with the learned potential PET-MAD and D3(BJ), 2 runs (83 atoms): 135 to 226 s each on 8 vCPUs (AMD EPYC, Intel Xeon).", "searches for saddles and their ends with a learned potential, and not DFT, 2 runs (83 atoms): 40 to 216 s each on one shared H100.", "single points of a molecule or a capped cluster in HSE06-D3(BJ), ωB97M-V, r²SCAN+rVV10, in a triple-zeta basis, in PySCF, 2 runs (2 to 19 atoms): 11 to 188 s each on 8 vCPUs (AMD EPYC, Intel Xeon).", "single points of a molecule or a capped cluster in HSE06-D3(BJ), ωB97M-V, r²SCAN+rVV10, in a triple-zeta basis, in PySCF, 3 runs (21 atoms): 153 to 170 s each on 16 vCPUs (AMD EPYC).", "search for open lines to the bond with the learned potential PET-MAD and D3(BJ) (83 atoms): 430 s on 16 vCPUs (AMD EPYC).", "search for an intact product with the learned potential PET-MAD and D3(BJ) (83 atoms): 362 s on 16 vCPUs (AMD EPYC)."]}